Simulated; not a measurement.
{"formula": "NH4CaBr3", "space_group": "P2_1", "property": "effective masses", "method": {"name": "r²SCAN+rVV10 without spin–orbit coupling or phonons, as the bare bands' conductivity masses, averaged over each edge's carriers at 300 K", "program": "The DFT code and BoltzTraP2 26.3.1", "known_error": "In our tests against HSE06 with spin–orbit coupling, r²SCAN's mean masses were 8% off for the electrons of 12 semiconductors and 13% off for the holes of nine, which were mostly too light."}, "notes": ["The layers lie in the ab plane.", "A carrier's mass is the harmonic mean over directions.", "The distance to the next band is the least at one k-point, among the states within 0.1 eV of the edge.", "The remaining notes are on the crystal's structure and ground state.", "The gap in r²SCAN+rVV10 is typically 20 to 30% too narrow, by our tests."], "structure": {"cell": {"a": 4.244, "b": 10.803, "c": 7.364, "beta": 106.41}, "sites": [["Ca", "2a", 0.0059, 0, 0.4958], ["N", "2a", 0.2457, 0.7571, 0.0035], ["H", "2a", 0.0367, 0.7851, 0.903], ["H", "2a", 0.1833, 0.7175, 0.1156], ["H", "2a", 0.374, 0.6951, 0.9456], ["H", "2a", 0.386, 0.8337, 0.0527], ["Br", "2a", 0.0731, 0.2489, 0.6291], ["Br", "2a", 0.3635, 0.4488, 0.2365], ["Br", "2a", 0.373, 0.0521, 0.224]], "relaxed_in": "r²SCAN+rVV10", "starting_structure": "a calculated one from the Alexandria database"}, "values": {"electron_mass_mₑ": 0.4, "electron_masses_by_direction_mₑ": {"at 8° from a": 0.34, "along b": 0.43, "at 8° from the normal to the ab plane": 0.44}, "electron_mass_within_layers_mₑ": 0.38, "electron_density_of_states_mass_mₑ": 0.39, "effective_density_of_conduction_states_at_300_K_per_cm3": 6.2e+18, "conduction_bottom_at": "Γ", "distance_to_the_next_conduction_band_eV": 0.23, "hole_mass_mₑ": 2.6, "hole_masses_by_direction_mₑ": {"at 3° from a": 1.6, "along b": 2.8, "at 3° from the normal to the ab plane": 5.0}, "hole_mass_within_layers_mₑ": 2.1, "hole_density_of_states_mass_mₑ": 2.7, "effective_density_of_valence_states_at_300_K_per_cm3": 1.1e+20, "valence_top_at": "Γ", "distance_to_the_next_valence_band_eV": 0.01}, "ground_state": {"method": "r²SCAN+rVV10", "program": "dft", "energy_above_hull_meV_per_atom": 0, "magnetic_order": "none"}, "run_times": {"this_property": ["r²SCAN+rVV10 single point with band energies, 6 runs (18 atoms, 36 k-points): from 9 s (bands at 62 k-points) to 22 s (bands at 78 k-points) on 16 vCPUs, summing to 91 s.", "BoltzTraP2, band interpolation and Boltzmann transport (18 atoms, 8 bands, 619 irreducible k-points): 22 s on 4 vCPUs (Intel Xeon).", "Together these used 26 vCPU-minutes."]}}